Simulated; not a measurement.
{"formula": "ScZr5", "space_group": "Amm2", "property": "orbital make-up of the electronic states", "method": {"name": "r²SCAN, with Löwdin's projections of the states", "program": "our DFT code", "known_error": "In our tests on 61 crystals, our DFT code and VASP agreed within 0.05 eV on a centre and 1 point on a share nine times in ten, but another choice of orbitals often changes a share by 10 to 60% of itself, and typically moves a centre by 0.1 eV, or by 0.3 for an early metal's d and 0.7 for a metal's p."}, "notes": ["Our DFT code projects the states on free atoms' orbitals, made orthogonal by Löwdin's method, and our own script averages over energy, so counts and shares are approximate.", "A shell's centre is the mean energy of the middle 80% of its filled states, over all its element's atoms, and its marks are the means around their 10% and 90% points. Its count includes its share of the bonds, so a formally empty shell has one too.", "Energies are from the Fermi level, and states are counted down to −17 eV. A shell may have gaps between its marks, so its centre is a mean and needn't be a level. Weight in a distant band can pull a mark far out, and the centre too.", "Densities of states are of both spins, and are converged to about 5%, except beside narrow peaks and in dips. Those at the Fermi level are averaged over about 0.1 eV, so beside a steep edge they take in its tail.", "The rest of the states lies in shells that aren't named, such as most elements' outer s, or in no orbital, as between the atoms. Most metals' empty p shells aren't projected on, so their neighbours' counts and shares take in part of that weight.", "The d shell of Sc is wide enough to take in part of the neighbours' states, so its weight in the filled states and at the Fermi level can be too high."], "values": {"filled_shells": {"Sc 3d": {"electrons_per_atom": 1.8, "centre_eV": -1.11, "lower_mark_eV": -2.4, "upper_mark_eV": -0.3}, "Zr 4d": {"electrons_per_atom": 3.1, "centre_eV": -1.38, "lower_mark_eV": -2.6, "upper_mark_eV": -0.4}}, "states_at_the_fermi_level_per_eV_per_atom": 0.7, "mean_states_per_eV_per_atom_in_ranges_from_the_fermi_level": {"−1.5 to 0 eV": 1.21, "−0.3 to 0 eV": 0.81, "0 to 0.3 eV": 0.74, "0 to 1.5 eV": 1.46}, "shares_at_the_fermi_level_percent": {"Zr 4d": 77, "Sc 3d": 12, "the rest": 11}, "states_at_the_fermi_level_per_eV_per_atom_of_its_element": {"Sc 3d": 0.49, "Zr 4d": 0.64}}, "structure": {"cell": {"a": 5.131, "b": 3.248, "c": 16.968}, "sites": [["Sc", "2a", 0, 0, 0], ["Zr", "2a", 0, 0, 0.332], ["Zr", "2a", 0, 0, 0.6657], ["Zr", "2b", 0.5, 0, 0.1099], ["Zr", "2b", 0.5, 0, 0.4419], ["Zr", "2b", 0.5, 0, 0.7763]], "relaxed_in": "r²SCAN", "starting_structure": "a calculated one from the Alexandria database"}, "ground_state": {"method": "r²SCAN", "program": "our DFT code", "energy_above_hull_meV_per_atom": 21, "magnetic_order": "none"}, "notes_on_the_results": {"notes": ["Within 1.5 eV of the Fermi level the density of states, per eV and atom and averaged over about 0.1 eV, is highest (1.91) at +1.35 eV. Within 1.5 eV of the Fermi level it is lowest (0.68) at −0.05 eV.", "The remaining notes are on the crystal's structure and ground state.", "Another structure of this formula, one built by analogy with a form of ScHf₅, in space group P-62m, lies 7 meV per atom below the crystal."]}, "run_times": {"this_property": ["Our DFT code, r²SCAN single point with density of states (6 atoms, 847 k-points, 5,733-point k-mesh for the density of states): 63 s on 16 vCPUs (AMD EPYC)."]}}